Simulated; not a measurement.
{"reaction": "AsCl2(NHMe) → AsCl2 + NHMe", "what": "Loss of NHMe from dichloro(methylamino)arsine as a radical, in the gas", "ligands": {"NHMe": "methylamido"}, "about": "Each species is calculated as one uncharged molecule in vacuum, in its lowest form found, whatever its form in a real solid, liquid or vapour. Molecules are chosen to fill series, and some have never been made.", "series": ["Loss of NHMe from MCl2(NHMe) as a radical, in the gas", "Loss of X from AsCl2X as a radical, in the gas", "Loss of NHMe from As(NHMe)Z2 as a radical, in the gas"], "method": {"program": "The DFT code, in Gaussian basis sets, with all electrons and scalar relativity (X2C).", "structures": "Shapes, conformers and spins were searched with the learned potential OrbMol-v2. The lowest few of each spin were then relaxed in PBE0-D3(BJ), which also gave the harmonic vibrations. That used x2c-TZVPPall on C and H, and the energies' basis on other atoms.", "energies": "Single points on those structures, each with a search for lower electronic states, in x2c-TZVPPall (quadruple zeta from K on) with added diffuse functions, and with no counterpoise correction. Open shells are unrestricted, and so is a singlet where that lowers it. Each species has the spin that is lowest in ωB97M-V, which is the main method. ωB97M(2) is a double hybrid.", "CCSD(T)": "On restricted Hartree–Fock orbitals, in x2c-TZVPPall, plus MP2's change on going to x2c-QZVPPall with added diffuse functions. Hf to Hg instead have cc-pwCVTZ-PP and cc-pwCVQZ-PP, with core potentials. The valence is correlated, with any shells just under it, and the rest is frozen. It isn't extrapolated to a complete basis.", "thermal_terms": "An ideal gas at 1 bar, of rigid rotors with PBE0-D3(BJ)'s unscaled harmonic vibrations. The entropy of modes under about 100 cm⁻¹ is damped by Grimme's formula. Only one conformer counts, so entropies and free energies of floppy molecules are rough. All the methods share these terms, and the spin–orbit shift.", "charges_and_bond_orders": "Intrinsic charges and spin populations come from the DFT code's own form of intrinsic atomic orbitals, and bond orders are Wiberg–Mayer indices in similar orbitals.", "spin_orbit_coupling": "Only degenerate radicals' first-order lowering is counted, from their PBE0 orbitals, or for a free atom from the DFT code's built-in PBE atom."}, "check_against_measurements": "This reaction counts as unchecked, as the check had too few cases like it. On 36 measured main-group bond enthalpies (nearly all to H, halogens or alkyls, and none of them to Ga or In), ωB97M-V is off by a mean of 10 kJ/mol (3.1%), and passes the marks that were set beforehand.", "check_of_the_search": "Of 139 random reactions that were searched again, with 2.5 times the effort and other random starts, 0 of 263 species and 2 of 32 saddles came out over 4 kJ/mol lower. The largest fall in a barrier was 41 kJ/mol (13%). The reaction enthalpies moved by a mean of 0.1 kJ/mol (0.04%). That leaves out 1 whose repeat hadn't ended.", "products_less_reactants": {"enthalpy_at_298_K_kJ_per_mol": {"ωB97M-V": 269.9, "PBE0-D3(BJ)": 262.5, "r²SCAN-D4": 251.5, "ωB97M(2)": 281.1, "CCSD(T)": 273.1}, "agreement": "The 5 values agree on its sign. They span 30 kJ/mol, or 11% of ωB97M-V's.", "its_parts_kJ_per_mol": {"ωB97M-V electronic energy": 283.2, "spin–orbit shift": 0.0, "PBE0-D3(BJ) zero-point energy": -15.8, "heating to 298 K": 2.5}, "PBE0-D3(BJ)_entropy_at_298_K_J_per_mol_K": 174, "ωB97M-V_Gibbs_energy_at_1_bar_kJ_per_mol": {"298 K": 218, "500 K": 182, "700 K": 147}, "D3(BJ)_dispersion's_part_of_PBE0's_value_kJ_per_mol": 11.5}, "the_broken_bond_in_PBE0-D3(BJ)": {"ligand": "NHMe", "distances_Å": {"As–N": 1.802}, "bond_order": 1.02, "relaxed_force_constant_N_per_m": 325, "ligand's_intrinsic_charge_e": -0.21, "ligand's_Bader_charge_e": -0.42, "electronic_energy_to_part_the_unrelaxed_fragments_kJ_per_mol": 285, "their_relaxation_afterwards_kJ_per_mol": {"the rest": -4, "the ligand": -6}}, "ceilings_on_the_rate": {"method": "A rough ceiling, as no path was searched: the equilibrium constant, times the rate at which the two products would rejoin if every collision of hard spheres 5 Å across did so, and at most kT/h. A barrier to rejoining, a change of spin or the need to line up makes the real rate lower, perhaps by powers of ten. It's the forward rate alone, in the high-pressure limit, so a small molecule at a reactor's pressure can be far slower, and a surface far faster. The rates aren't checked against measurements, and an error of 10 kJ/mol changes one 8-fold at 300 °C. The methods share their entropies, whose error can be tenfold too, and isn't in the spread.", "200 °C": {"log10_of_the_rate_per_s": {"ωB97M-V": -10.7, "PBE0-D3(BJ)": -9.9, "r²SCAN-D4": -8.7, "ωB97M(2)": -12.0, "CCSD(T)": -11.1}, "spread_across_methods_in_powers_of_ten": 3.3, "in_ωB97M-V": {"set_by": "the products' parting", "ΔH_kJ_per_mol": 269, "log10_of_the_prefactor_of_exp(−ΔH/RT)_per_s": 18.9}}, "300 °C": {"log10_of_the_rate_per_s": {"ωB97M-V": -5.6, "PBE0-D3(BJ)": -4.9, "r²SCAN-D4": -3.9, "ωB97M(2)": -6.6, "CCSD(T)": -5.9}, "spread_across_methods_in_powers_of_ten": 2.7, "in_ωB97M-V": {"set_by": "the products' parting", "ΔH_kJ_per_mol": 267, "log10_of_the_prefactor_of_exp(−ΔH/RT)_per_s": 18.8}}, "400 °C": {"log10_of_the_rate_per_s": {"ωB97M-V": -2.0, "PBE0-D3(BJ)": -1.4, "r²SCAN-D4": -0.5, "ωB97M(2)": -2.8, "CCSD(T)": -2.2}, "spread_across_methods_in_powers_of_ten": 2.3, "in_ωB97M-V": {"set_by": "the products' parting", "ΔH_kJ_per_mol": 266, "log10_of_the_prefactor_of_exp(−ΔH/RT)_per_s": 18.7}}}, "species": [{"species": "AsCl2(NHMe)", "name": "dichloro(methylamino)arsine", "formula": "CH4AsCl2N", "spin": "singlet", "starts_relaxed": {"by the learned potential": 24, "by DFT, until clearly higher": 2}, "in_PBE0-D3(BJ)": {"bonds_to_the_centre": [{"ligand": "Cl", "count": 1, "distances_Å": {"As–Cl": 2.18}, "bond_order": 0.88, "relaxed_force_constant_N_per_m": 213, "ligand's_intrinsic_charge_e": -0.3}, {"ligand": "Cl", "count": 1, "distances_Å": {"As–Cl": 2.215}, "bond_order": 0.81, "relaxed_force_constant_N_per_m": 182, "ligand's_intrinsic_charge_e": -0.35}, {"ligand": "NHMe", "count": 1, "distances_Å": {"As–N": 1.802}, "bond_order": 1.02, "relaxed_force_constant_N_per_m": 325, "ligand's_intrinsic_charge_e": -0.21}], "angles_degrees": {"Cl–As–Cl": [97], "Cl–As–N": [97, 102]}, "centre's_charge_e": {"intrinsic": 0.86, "Bader": 1.43}, "dipole_moment_D": 2.92, "highest_filled_level_eV": -7.78, "orbital_gap_eV": 6.39, "zero_point_energy_kJ_per_mol": 150.3, "entropy_at_298_K_J_per_mol_K": 371, "strongest_harmonic_infrared_bands_[cm⁻¹,km/mol]": [[364, 77], [391, 69], [493, 92], [1122, 63], [3037, 39]], "atoms_Å": "As 0.000 0.000 0.000; Cl 0.460 2.123 0.192; Cl 1.569 -0.737 1.379; C -1.503 0.470 2.409; N -1.470 -0.016 1.042; H -2.540 0.536 2.742; H -1.075 1.470 2.442; H -0.945 -0.168 3.101; H -1.974 -0.883 0.910"}}, {"species": "AsCl2", "name": "arsenic dichloride", "formula": "AsCl2", "spin": "doublet", "⟨S²⟩_in_ωB97M-V": 0.753, "starts_relaxed": {"by the learned potential": 8, "by DFT, until clearly higher": 3}, "in_PBE0-D3(BJ)": {"bonds_to_the_centre": [{"ligand": "Cl", "count": 2, "distances_Å": {"As–Cl": 2.158}, "bond_order": 1.02, "relaxed_force_constant_N_per_m": 240, "ligand's_intrinsic_charge_e": -0.25}], "angles_degrees": {"Cl–As–Cl": [101]}, "centre's_charge_e": {"intrinsic": 0.51, "Bader": 0.94}, "centre's_intrinsic_spin_population": 0.87, "dipole_moment_D": 1.55, "highest_filled_level_eV": -6.62, "orbital_gap_eV": 3.27, "zero_point_energy_kJ_per_mol": 5.9, "entropy_at_298_K_J_per_mol_K": 300, "strongest_harmonic_infrared_bands_[cm⁻¹,km/mol]": [[161, 1], [402, 94], [425, 27]], "atoms_Å": "As 0.000 0.000 0.000; Cl -0.636 -0.340 2.035; Cl 1.791 -1.202 -0.069"}}, {"species": "NHMe", "name": "methylaminyl radical", "formula": "CH4N", "smiles": "C[NH]", "spin": "doublet", "⟨S²⟩_in_ωB97M-V": 0.754}], "run_times": ["search over shapes, conformers and spins, with the learned potential OrbMol-v2, 3 runs (3 to 9 atoms): 11 to 36 s each on 4 vCPUs (AMD EPYC).", "PBE0-D3(BJ) relaxations and vibrations, in the DFT code, 3 runs (3 to 9 atoms): 23 to 228 s each on 4 vCPUs (AMD EPYC).", "single points in four functionals, with PBE0's charges and bond orders, in the DFT code, 3 runs (3 to 9 atoms): 20 to 115 s each on 4 vCPUs (AMD EPYC).", "CCSD(T) in a triple-zeta basis, and MP2 in a quadruple-zeta one, in the DFT code (9 atoms): 41 s on 16 vCPUs (AMD EPYC).", "CCSD(T) in a triple-zeta basis, and MP2 in a quadruple-zeta one, in the DFT code, 2 runs (3 to 6 atoms): 11 to 23 s each on 4 vCPUs (AMD EPYC).", "PBE0-D3(BJ) single points of the two unrelaxed fragments, in the DFT code (3 atoms): 10 s on 4 vCPUs (AMD EPYC)."]}